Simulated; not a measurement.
{"formula": "Sc6Co2Ga", "space_group": "Immm", "property": "altermagnetism and spin splitting", "method": {"name": "r²SCAN", "program": "dft", "known_error": "Its classing of a given order agreed with a second analysis for all 137 antiferromagnets in our tests, so it is as sure as the calculated order and structure."}, "notes": ["The remaining notes are on the crystal's structure and ground state.", "r²SCAN puts the magnetic metals Cr, Fe and Co too low in energy beside many of their compounds, so one that has been made can seem unstable, most of all where that element is among its competing phases."], "caution": "The crystal's structure or ground state is in some doubt; see the notes after the results.", "values": {"is_altermagnet": false, "largest_spin_moment_within_a_sphere_μB": 0.39}, "structure": {"cell": {"a": 8.657, "b": 8.816, "c": 9.122}, "sites": [["Sc", "8l", 0, 0.2988, 0.2396], ["Sc", "8m", 0.1936, 0, 0.1745], ["Sc", "8n", 0.2795, 0.3166, 0], ["Co", "4g", 0, 0.1566, 0], ["Co", "4i", 0, 0, 0.3801], ["Ga", "2b", 0, 0.5, 0.5], ["Ga", "2d", 0.5, 0, 0.5]], "relaxed_in": "r²SCAN", "starting_structure": "a calculated one from the Alexandria database"}, "ground_state": {"method": "r²SCAN", "program": "dft", "energy_above_hull_meV_per_atom": 28, "magnetic_order": "antiferromagnetic", "kind_of_order_is_decided_in_this_method": false}, "notes_on_the_results": {"notes": ["In the calculated order, spins are parallel out to 3.73 Å, and opposed in all of the Co1–Co2 pairs at 5.39 Å and in none at 5.82 Å. An element's sites are numbered as they come in the structure. The real crystal's pattern can be another.", "It isn't an altermagnet, since a translation takes one spin's atoms to the other's, which makes the two spins' bands the same at every k-point. None of the orders that were searched is one.", "The remaining notes are on the crystal's structure and ground state.", "The magnetic order is undecided, since the lowest states are too close to rank with confidence. DFT often gives a metal weak moments that the real one lacks, so this one's may not be real."]}}